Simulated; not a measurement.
{"formula": "CaAuIn6", "space_group": "P4/mmm", "property": "optical response and colour of a metal", "method": {"name": "r²SCAN", "program": "dft", "known_error": "In our tests on 21 metals, its reflectance near 633 nm missed the measured one by 4 percentage points in the median, but by 19 to 28 in copper, TiN and AuAl₂, and in an earlier test by 38 in VN."}, "notes": ["The spectrum is that of independent particles, without local fields or spin–orbit coupling. The free electrons' damping isn't calculated, but taken as 0.1 eV. The transitions between bands are smeared by 0.1 eV, and their lifetimes, which would smooth peaks and dips, are left out.", "A reflectance is a flat surface's at normal incidence, and the colour is that of its mirror reflection in daylight. They and ε are means over polarisations. The film is free-standing and has that mean ε, and the sunlight is AM1.5G. The sphere is far smaller than the wavelength, and a value for a range is a mean over photon energy.", "The lowest plasmon is taken as the first energy at which ε₁ rises through zero with an ε₂ under 2, or under 5 if that zero is sharp. The strongest peak of energy loss can lie far higher. Over 8 eV ε₁ often grazes zero, so the plasmon can be many eV wide, and another zero could have counted. Its energy hasn't been tested against measurement."], "structure": {"cell": {"a": 4.706, "c": 9.501}, "sites": [["Ca", "1a", 0, 0, 0], ["Au", "1b", 0, 0, 0.5], ["In", "2h", 0.5, 0.5, 0.1447], ["In", "4i", 0, 0.5, 0.33]], "relaxed_in": "r²SCAN", "starting_structure": "a calculated one from the Alexandria database"}, "values": {"unscreened_plasma_energy_of_free_electrons_eV": 5.08, "least_unscreened_plasma_energy_over_polarisations_eV": 4.44, "polarisation_of_plasmon_and_onset": "across c", "lowest_plasmon_eV": 10.9, "interband_onset_eV": null, "reflectance_percent": {"450 nm": 71, "550 nm": 68, "633 nm": 68, "650 nm": 68}, "permittivity_at_633_nm": {"ε1": -12, "ε2": 30}, "interband_ε2": {"0.5 eV": 54, "0.75 eV": 38, "1 eV": 40, "1.25 eV": 38, "1.5 eV": 39, "2 eV": 29, "3 eV": 12, "5 eV": 2.8}, "plasmonic_quality_−ε1/ε2_at_633_nm": 0.4, "colour_CIELAB": {"L*": 86, "a*": -1, "b*": -2, "C*": 3}, "sunlight_absorbed_by_an_opaque_piece_percent": 31, "daylight_through_a_10_nm_film_percent": 13, "width_of_hyperbolic_range_eV": 0.0, "absorption_of_a_small_sphere_in_water_um2_per_um3": {"400 to 700 nm": 10, "700 to 1350 nm": 3.5}, "mean_interband_ε2_from_800_to_2500_nm": 40}, "ground_state": {"method": "r²SCAN", "program": "dft", "energy_above_hull_meV_per_atom": 52, "magnetic_order": "none"}, "notes_on_the_results": {"notes": ["The free electrons' plasma energy is 5.08 eV (5.4 across c and 4.4 along c). The plasmon is given for light polarised across c, where the crystal conducts best. That polarisation's ε₁ first rises through zero at 1.45 eV, but with an ε₂ of 33 that is too damped to count as a plasmon. The lowest zero that is sharp, or has little loss, is the plasmon at 10.90 eV.", "For light polarised across c, the ε₂ of the transitions between bands is already over 1 at 0.3 eV, the lowest energy that is looked at, so no onset is given. A clear window, in which it stays under 1 just above the plasmon, is looked for only where the plasmon lies under 5 eV.", "At 633 nm, depending on the polarisation, it reflects 69% across c and 66% along c, a contrast of 4 points by the unrounded values.", "The absorption of a small sphere of it in water has no strong, clear peak between 0.5 and 5 eV, but rises to 156 μm² per μm³ by 5 eV. The sphere's plasmon needs ε₁ near −3.5 and a small ε₂.", "From 1.02 eV to 1.45 eV, ε₁ is negative for one polarisation and positive for another. But to count as hyperbolic it has to be larger in size than ε₂ in both, and no such range is 0.05 eV wide. Within that stretch it comes nearest at 1.40 eV, where ε is −3.2 + 32i across c and 3.9 + 41i along c."]}, "run_times": {"this_property": ["r²SCAN single point with independent-particle optics (8 atoms, 294 k-points, 147-point k-mesh for the optics, 118 bands, k·p interpolation between the k-points): 71 s on 4 vCPUs (AMD EPYC)."]}}